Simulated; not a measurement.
{"formula": "Ni2RhSb", "space_group": "I-4m2", "property": "band gap", "method": {"name": "HSE06, without phonons or spin–orbit coupling", "program": "dft", "known_error": "In our tests HSE06 closed several narrow gaps, of up to 0.3 eV, and an optical one of 0.75 eV. A zero can also be false where the real crystal has a lower symmetry."}, "structure": {"cell": {"a": 3.841, "c": 7.321}, "sites": [["Ni", "2a", 0, 0, 0], ["Ni", "2c", 0, 0.5, 0.25], ["Rh", "2b", 0, 0, 0.5], ["Sb", "2d", 0, 0.5, 0.75]], "relaxed_in": "r²SCAN", "starting_structure": "a calculated one from the Alexandria database"}, "values": {"band_gap_eV": 0.0, "band_gap_with_spin_orbit_eV": null}, "ground_state": {"method": "r²SCAN", "program": "dft", "energy_above_hull_meV_per_atom": 104, "band_gap_eV": 0.0, "band_gap_with_spin_orbit_eV": 0.0, "magnetic_order": "none"}, "notes_on_the_results": {"notes": ["HSE06 with spin–orbit coupling wasn't run, since so plain a metal would have no gap with it either."]}, "run_times": {"this_property": ["HSE06 single point with band energies (4 atoms, 245 k-points, bands at 8 k-points): 15 s on 16 vCPUs (AMD EPYC)."]}}